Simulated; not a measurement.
{"formula": "CsCdNpS3", "space_group": "Cmcm", "property": "band gap", "method": {"name": "HSE06, without phonons or spin–orbit coupling", "program": "dft", "known_error": "We have no test on such magnets, and in our tests on four magnetic dioxides of actinides HSE06 missed the measured gap by 0.3 eV on average."}, "notes": ["Whether the gap is direct is judged in the zone of the magnetic cell, which is twice as large as the crystal's primitive cell and folds its bands.", "Spin–orbit coupling, which is left out, splits a partly filled f shell, and may change this gap markedly.", "The remaining notes are on the crystal's structure and ground state.", "A partly filled 5f shell has several states in r²SCAN, and a calculation can end in one that is up to 0.1 eV per atom above the lowest, with another gap and another ranking of the magnetic orders.", "The ground state's moments on neptunium are the spins alone, without the orbital moments that spin–orbit coupling brings. The real moments on neptunium, and their order, may be quite different, or they may vanish.", "r²SCAN puts the filled 5f levels of neptunium too high and the empty ones too low, so the real gap may be much wider than r²SCAN's.", "r²SCAN+rVV10 can choose the wrong magnetic order, or give one to a crystal that really has none."], "structure": {"cell": {"a": 4.224, "b": 15.237, "c": 10.952}, "sites": [["Cs", "4c", 0, 0.2612, 0.25], ["Cd", "4c", 0, 0.5433, 0.25], ["Np", "4a", 0, 0, 0], ["S", "4c", 0, 0.9444, 0.25], ["S", "8f", 0, 0.3802, 0.5499]], "relaxed_in": "r²SCAN+rVV10", "starting_structure": "a calculated one from the Open Quantum Materials Database"}, "values": {"band_gap_eV": 2.39, "gap_type": "direct", "least_direct_gap_eV": 2.39, "band_gap_with_spin_orbit_eV": null}, "ground_state": {"method": "r²SCAN+rVV10", "program": "dft", "energy_above_hull_meV_per_atom": 14, "band_gap_eV": 1.29, "band_gap_with_spin_orbit_eV": 1.17, "magnetic_order": "antiferromagnetic"}, "notes_on_the_results": {"notes": ["HSE06 with spin–orbit coupling isn't set up here for magnets. The change that the coupling makes in r²SCAN+rVV10 would leave a gap of 2.27 eV, but what it does to this partly filled shell there needn't hold in HSE06."]}, "run_times": {"this_property": ["HSE06 single point with band energies, 2 runs (24 atoms, 12 k-points, bands at 9 k-points, spin-polarised): 26 to 53 min each on 32 vCPUs (Intel Xeon).", "PBEsol+U single point, 2 runs (24 atoms, 4 k-points, spin-polarised): 28 s to 8.7 min each on 4 vCPUs (Intel Xeon).", "PBEsol+U search for the lowest filling of the orbitals (24 atoms, 4 k-points, spin-polarised, light settings): 9.3 min on 4 vCPUs (Intel Xeon).", "Together these used 43 vCPU-hours."]}}